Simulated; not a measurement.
{"formula": "CuAl", "space_group": "P2_1/m", "property": "Bader charges", "method": {"name": "r²SCAN, with Bader's analysis of the density", "program": "our DFT code", "known_error": "In our tests on over 100 crystals, our DFT code's and VASP's mean charges of an element differed by 0.01 e in the median, and by about 0.3 e at most, in perchlorates, where our DFT code's match a calculation with all the electrons."}, "notes": ["Sites are numbered by element in the order of the structure's list, and are given only where an element's atoms differ by 0.05 e or more.", "A Bader charge is not an oxidation state: in a salt it's usually smaller, and in an alloy it also counts how the atoms share the space.", "Our own script averages the atoms' charges, and gives any maximum of the density on a bond between two like atoms of a non-metal or metalloid to those atoms.", "Electrons between the atoms, as in an electride, count as an atom's unless the density has a maximum there."], "caution": "The crystal's structure or ground state is in some doubt; see the notes after the results.", "values": {"mean_charges_e": {"Cu": -1.4, "Al": 1.4}, "charges_of_unlike_sites_e": {"Cu1": -1.37, "Cu2": -1.43, "Al1": 1.47, "Al2": 1.33}, "mean_basin_volumes_Å3": {"Cu": 18.3, "Al": 8.8}}, "structure": {"cell": {"a": 6.059, "b": 2.87, "c": 6.268, "beta": 96.06}, "sites": [["Cu", "2e", 0.1726, 0.25, 0.0291], ["Cu", "2e", 0.3191, 0.25, 0.4486], ["Al", "2e", 0.5101, 0.25, 0.8168], ["Al", "2e", 0.9071, 0.25, 0.3148]], "relaxed_in": "r²SCAN", "starting_structure": "a calculated one from the Alexandria database"}, "ground_state": {"method": "r²SCAN", "program": "our DFT code", "energy_above_hull_meV_per_atom": 73, "magnetic_order": "none"}, "notes_on_the_results": {"notes": ["The remaining notes are on the crystal's structure and ground state.", "The crystal lies 73 meV per atom above another structure of this formula, a measured one (COD 9017528) in space group C2/m."]}, "run_times": {"this_property": ["Our DFT code, r²SCAN single point with Bader charges (8 atoms, 792 k-points): 14 s on 16 vCPUs (AMD EPYC)."]}}